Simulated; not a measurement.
{"formula": "LaY5N6", "space_group": "C2/m", "property": "refractive index and optical absorption", "method": {"name": "r²SCAN by independent particles, moved to HSE06's gap, without excitons, local fields, phonons or spin–orbit coupling", "program": "dft", "known_error": "In our tests on 54 crystals with direct gaps over 1.2 eV, it missed the refractive index measured below the gap by 3% on average, while Abbe numbers were about a quarter too high, and absorption near the edge was often only half the measured."}, "notes": ["r²SCAN misplaces the f levels of La, so the transitions from or to them are unreliable.", "The onsets share the error of HSE06's gap. In our tests on 150 semiconductors to which it gave 1 to 4 eV, HSE06 missed the measured gap by 0.3 eV on average, and was up to about 1 eV too narrow in ionic ones.", "Coordinates of k are in the reciprocal axes of the conventional cell."], "structure": {"cell": {"a": 6.088, "b": 10.545, "c": 6.08, "beta": 109.48}, "sites": [["La", "2a", 0, 0, 0], ["Y", "2d", 0, 0.5, 0.5], ["Y", "4g", 0, 0.3336, 0], ["Y", "4h", 0, 0.1687, 0.5], ["N", "4i", 0.2591, 0, 0.7449], ["N", "8j", 0.243, 0.328, 0.7453]], "relaxed_in": "r²SCAN", "starting_structure": "a calculated one from the Alexandria database"}, "values": {"refractive_index_at_long_wavelengths": 2.93, "electronic_permittivity": 8.56, "refractive_index_at_589_nm": 2.95, "refractive_index_at_589_nm_by_polarisation": {"at 8° from c": 2.92, "nearly perpendicular to the bc plane": 2.93, "along b": 2.99}, "birefringence_at_long_wavelengths": 0.017, "birefringence_at_589_nm": 0.077, "abbe_number": null, "onset_of_direct_absorption_at_1_per_μm_eV": 1.29, "onset_above_band_gap_eV": 0.2, "onset_of_direct_absorption_at_10_per_μm_eV": 1.49, "direct_absorption_at_589_nm_per_μm": 17, "efficiency_of_an_ideal_solar_cell_0.5_μm_thick_by_direct_absorption_percent": 26.1}, "ground_state": {"method": "r²SCAN", "program": "dft", "energy_above_hull_meV_per_atom": 35, "magnetic_order": "none"}, "notes_on_the_results": {"notes": ["Every transition is moved up by 0.55 eV, which makes the least direct gap 1.27 eV, as in HSE06. The band gap in HSE06 is 1.08 eV, and without phonons nothing is absorbed between the two.", "The transition across r²SCAN's least direct gap, at the zone-boundary point k = (0.5, 0.5, −0.5), is weak: its Kane energy 2|p|²/m is 0.99 eV, as a mean over polarisations. The first transition at that point whose mean Kane energy is 1 eV or more lies 0.12 eV higher.", "Some polarisation reaches 1 per μm at 1.28 eV, and at 1.37 eV all of them do, a spread of 0.10 eV. The first polarisation lies at 46° from a and the last at 30° from c, 87° apart.", "Up to 8 eV, the mean ε₂, smoothed, has a peak of 4.8 at 1.7 eV.", "Light of 589 nm lies above the direct gap, so the index there is the real part of a complex one, which we haven't tested and which can change fast with the wavelength. The mean index doesn't rise from 656 nm to 486, where it is 2.99 and 2.77, so it has no Abbe number.", "Sunlight (AM1.5G) offers 44.5 mA/cm² above the band gap of 1.08 eV, of which a film 500 nm thick on a mirror, with no reflection at its front, absorbs 36.1 by direct transitions. With only the radiative loss of a perfect absorber with that gap, a film's efficiency would be 26.1%.", "The remaining notes are on the crystal's structure and ground state.", "At its size, the gap in r²SCAN is typically 20 to 40% too narrow, by our tests, and can be under half the real one."]}, "run_times": {"this_property": ["HSE06 single point with band energies (12 atoms, 100 k-points, bands at 3 k-points): 39 s on 16 vCPUs (AMD EPYC).", "r²SCAN single point with independent-particle optics, 2 runs (12 atoms, 192 k-points): 38 s (1 k-point for the optics, 54 empty bands) and 22 min (76 empty bands) on 4 vCPUs (AMD EPYC).", "Together these used 1.7 vCPU-hours."]}}